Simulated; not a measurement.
{"formula": "InGaS3", "space_group": "C2/m", "property": "one free layer's structure and bands, and the energy to peel it off the crystal", "method": {"name": "r²SCAN+rVV10, with HSE06 for the gap that is marked so", "program": "dft", "known_error": "In our tests its exfoliation energies lay within the wide scatter of measurements for three crystals and 35% under the one measurement for a fourth, the gaps of 11 monolayers were on average a fifth narrower than tunnelling spectra give on a substrate (which itself narrows them), and the ionisation energies of three dichalcogenides were within 0.15 eV of the usual values on a substrate, so that with the narrow gaps their affinities came out 0.4 to 0.6 eV too large, while wide-gap BN's ionisation energy was 1.5 eV too small. Those tests were all without HSE06."}, "notes": ["Here k is in the reciprocal vectors of the layer's cell.", "The layer's values leave out spin–orbit coupling.", "The shortest contact between the crystal's layers is S–S.", "The layer was relaxed with about 14 Å of vacuum between its images, keeping its symmetry, and wasn't tested for distortions or unstable vibrations. Its cell is converged to about 0.3% by its stress, with any steps made between relaxations in fixed cells.", "The space group and the ground state are the bulk crystal's, as are the sizes of the errors in the later notes, though their warnings about the method hold for the layer too.", "The remaining notes are on the crystal's structure and ground state.", "The gap in r²SCAN+rVV10 is typically 20 to 30% too narrow, by our tests."], "caution": "Some of these results are doubtful; see the notes after them.", "structure": {"free_layer": {"layer_group_in_its_standard_setting": "c2/m11", "cell": {"a": 3.664, "b": 6.619, "gamma": 106.07}, "columns": ["element", "x", "y", "height_Å"], "atoms": [["In", 0.1604, 0.3208, -1.127], ["In", 0.8396, 0.6792, 1.127], ["Ga", 0.4369, 0.8738, -3.031], ["Ga", 0.5631, 0.1262, 3.031], ["S", 0.8785, 0.757, -4.032], ["S", 0.6165, 0.233, -2.738], ["S", 0.3598, 0.7196, -0.781], ["S", 0.6402, 0.2804, 0.781], ["S", 0.3835, 0.767, 2.738], ["S", 0.1215, 0.243, 4.032]], "relaxed_in": "r²SCAN+rVV10"}, "bulk_crystal": {"cell": {"a": 12.713, "b": 3.675, "c": 9.932, "beta": 94.11}, "sites": [["In", "4i", 0.1536, 0, 0.3863], ["Ga", "4i", 0.4198, 0, 0.1947], ["S", "4i", 0.1445, 0, 0.906], ["S", "4i", 0.3552, 0, 0.421], ["S", "4i", 0.3988, 0, 0.7758]], "relaxed_in": "r²SCAN+rVV10", "starting_structure": "a calculated one from the Alexandria database"}}, "values": {"exfoliation_energy_meV_per_Å2": 18.1, "exfoliation_energy_meV_per_atom": 42, "layer_band_gap_eV": 2.13, "layer_gap_is_direct": false, "layer_least_direct_gap_eV": 2.31, "layer_valence_top_at": "a point near k = (0.35, −0.17)", "layer_conduction_bottom_at": "Γ", "layer_band_gap_hse06_eV": 2.74, "layer_ionisation_energy_eV": 7.06, "layer_electron_affinity_eV": 4.93, "layer_magnetic_order": "none", "layer_thickness_between_outermost_nuclei_Å": 8.06, "layer_strain_when_freed_percent": {"least": -0.3, "greatest": 0.1}, "layer_spacing_in_the_crystal_Å": 9.91, "shortest_contact_between_layers_Å": 3.65}, "ground_state": {"method": "r²SCAN+rVV10", "program": "dft", "energy_above_hull_meV_per_atom": 97, "magnetic_order": "none"}, "notes_on_the_results": {"notes": ["Where the edges lie is less sure than the gap, since other valleys may come close.", "In HSE06, by the DFT code, at the same positions and without spin–orbit coupling, the layer's gap is 2.74 eV, indirect by 0.20 eV. The crystal's gap in HSE06 is 2.26 eV.", "The remaining notes are on the crystal's structure and ground state.", "The crystal lies 97 meV per atom above another structure of this formula, one from the Materials Project in space group Cmc2_1."]}, "run_times": {"this_property": ["r²SCAN+rVV10 single point, 5 runs (10 atoms): from 17 s (108 k-points) to 25 s (36 k-points, cell with vacuum) on 4 vCPUs (Intel Xeon), summing to 97 s.", "r²SCAN+rVV10 single point, 5 runs (10 atoms, 108 k-points): 4 to 10 s each on 16 vCPUs, summing to 39 s.", "r²SCAN+rVV10 relaxation in a fixed cell, 4 runs (10 atoms, 36 k-points, cell with vacuum): from 10 s (5 steps) to 17 s (4 steps) on 16 vCPUs (Intel Xeon), summing to 49 s.", "r²SCAN+rVV10 single point with band energies, 3 runs (10 atoms, 28 k-points, cell with vacuum): from 10 s (bands at 30 k-points) to 12 s (bands at 49 k-points) on 16 vCPUs (Intel Xeon), summing to 33 s.", "HSE06 single point with band energies, 2 runs (10 atoms): 28 s (48 k-points, bands at 2 k-points) and 31 s (20 k-points, bands at 4 k-points, cell with vacuum) on 16 vCPUs (Intel Xeon).", "Together these used 54 vCPU-minutes."]}}